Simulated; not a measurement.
{"material": "amorphous SiO₂/largely crystalline HfO₂ with an oxide layer of 75% Mo and 25% Te", "family": "dipole layers between amorphous silica and largely crystalline hafnia", "design": {"dopant": "Te", "codopant": "Mo", "share": 75}, "added_cations_1e14_per_cm2": {"Mo": 5.44, "Te": 1.81}, "method": "Learned potentials made this structure. NEP89 quenched the two films, and PET-MAD relaxed them, and then, with every mass set to 25 u, melted the middle of the stack at 5000 K, held it at 3200 K for 4.5 ps, cooled it to 1400 K in 9 ps and then to 100 K, and relaxed it. r²SCAN at 500 eV (PAW, Γ point, dipole correction) then relaxed it for up to 12 steps, towards 0.12 eV/Å. Atoms tagged 0 stayed where the potentials put them, and those tagged 2 moved as one body. The undoped stacks' and crystalline oxides' values were calculated beforehand in the DFT code, with the same PAW files. A threshold shift is the vacuum step of a blank, which is the same stack with a layer of HfO₂, less this stack's.", "check_against_measurements": "This method missed its check: for six elements, differences between mean shifts were 0.32 V off, where 0.25 was allowed and predicting no change gives 0.44. That supports a large change's direction, and not its size. The other quantities are unchecked. No measured shift was compared for Mo. No measured shift was compared for Te.", "limits": "There is no silicon channel, gate metal or fixed charge, and the layer was put at the interface by hand. The potentials have no explicit long-range electrostatics. PET-MAD's energies favour large dipoles more than r²SCAN's do, so it probably exaggerates differences between layers. The slab's free faces can set its gap. The melt's height is fixed by an assumed volume for each oxide, which the added thickness mostly repeats.", "note": "This is one small glass. Its step scatters from glass to glass by 0.6 to 1.2 V, depending on the layer, so only the mean of many is a prediction. A state's shares are as the DFT code divides it among the atoms, and another division would give other shares.", "zero_of_the_shifts": "The blank only adds HfO₂ to HfO₂, which should shift nothing, yet its vacuum step lies 0.26 ± 0.05 V from that of the stack with no layer, for an unknown cause. So the zero of these shifts is unsure by about that much, and those from the blank were mostly more negative than the measured ones.", "threshold_shift_of_all_cells_V": {"mean": -0.479, "standard_error": 0.072, "cells": 123, "mean_from_the_stack_with_no_layer": -0.195}, "r2SCAN": {"vacuum_step_hafnia_less_silica_eV": -1.244, "slab_gap_eV": 2.293, "highest_filled_state_shares": {"Si": 0.0, "O": 0.95, "Hf": 0.05, "Mo": 0.0, "Te": 0.0}, "lowest_empty_state_shares": {"Si": 0.0, "O": 0.39, "Hf": 0.04, "Mo": 0.58, "Te": 0.0}, "threshold_shift_V": -0.129, "largest_force_left_eV_per_angstrom": 0.114, "dopants": {"Mo": {"effective_coordination_number": 4.01, "oxygen_bond_angstrom": 1.791, "share_of_its_oxygens_on_Si": 0.04, "share_of_its_oxygens_on_Hf": 0.72}, "Te": {"effective_coordination_number": 3.32, "oxygen_bond_angstrom": 1.923, "share_of_its_oxygens_on_Si": 0.29, "share_of_its_oxygens_on_Hf": 0.57}}, "Si_O_Si_bridges": 46, "oxygens_on_one_Si": 4, "O_O_bonds": 0}, "structure_from_the_learned_potentials": {"cell_angstrom": [10.5, 10.5, 31.0], "elements": "Si Si Si O Si O Si O O O O Si Si Si Si O O Si O Si Si O O Si O Si O O Si O O Si O Si O Si Si O Si Si Si O O O O O O O O Si O O O O Si O O O O O O O O O O O O O O O O O O Hf Hf O O O O O O O O O Hf O O O O O O O O Hf O O O Hf O Hf O O Hf O Hf Hf Hf O O O Hf O O Hf Hf O O Hf O O Hf Hf O O O Hf Hf O O Hf Hf O Hf O O O O Hf Hf O O Hf O O Mo O O Mo O Mo Mo O O Mo O O O O O Te O O O Te O O O O O O O Mo O O", "tags": "101111000111011101011101101001101000010001110000010101001001000001010111211112112111222122212111221211221122222222112222112121111211212112121221111111111111111111111111111111", "positions_angstrom": [[2.723, 6.638, 11.713], [4.583, 10.281, 6.414], [5.547, 6.043, 11.343], [0.492, 10.338, 12.15], [7.985, 9.015, 13.328], [8.255, 3.838, 10.396], [7.96, 3.932, 8.799], [3.571, 0.845, 5.656], [2.392, 4.998, 7.918], [6.874, 3.879, 14.707], [5.797, 6.848, 9.964], [8.418, 6.394, 12.142], [2.43, 1.911, 6.173], [3.112, 1.272, 11.807], [4.44, 3.245, 10.592], [2.933, 0.859, 10.207], [4.439, 0.126, 8.017], [1.763, 3.777, 11.598], [9.932, 1.533, 7.672], [9.254, 3.722, 11.67], [9.709, 10.142, 11.133], [4.291, 6.619, 12.228], [4.771, 2.489, 9.194], [1.673, 9.475, 12.909], [5.356, 4.484, 10.964], [3.667, 1.329, 8.818], [2.995, 6.581, 10.103], [2.744, 3.464, 5.744], [8.448, 7.494, 6.97], [8.804, 7.624, 13.087], [3.016, 10.404, 12.661], [3.612, 7.319, 6.701], [1.959, 5.28, 12.243], [7.721, 10.218, 6.232], [0.664, 5.128, 6.052], [2.115, 6.365, 8.749], [6.062, 6.389, 8.439], [8.81, 2.551, 12.712], [2.249, 4.91, 6.293], [8.604, 1.15, 8.526], [9.87, 1.815, 6.068], [2.89, 3.746, 10.426], [10.243, 8.816, 10.376], [8.771, 6.69, 10.58], [9.361, 3.34, 5.731], [0.924, 1.578, 5.603], [7.606, 2.42, 8.341], [9.434, 7.773, 8.248], [8.337, 8.736, 5.93], [9.914, 7.404, 9.701], [4.711, 6.505, 7.579], [4.511, 2.119, 11.773], [7.852, 10.403, 7.845], [8.414, 9.964, 12.081], [9.651, 4.77, 6.474], [9.295, 4.494, 8.047], [0.646, 6.395, 9.448], [6.132, 10.405, 5.887], [3.072, 6.178, 5.644], [9.22, 5.073, 12.563], [4.128, 8.732, 6.114], [7.008, 7.414, 7.664], [8.808, 6.131, 6.14], [6.715, 4.896, 8.429], [2.352, 7.602, 7.71], [1.451, 9.313, 14.5], [8.712, 0.802, 5.489], [1.99, 7.986, 12.255], [2.51, 1.845, 7.8], [9.207, 0.75, 10.016], [6.84, 6.118, 12.268], [0.25, 3.58, 11.082], [8.599, 1.717, 25.438], [8.494, 6.797, 21.4], [8.51, 0.081, 21.421], [4.16, 1.509, 18.103], [9.532, 8.616, 21.764], [8.568, 3.468, 23.483], [2.312, 3.391, 16.768], [7.234, 5.197, 21.604], [0.914, 8.703, 25.511], [9.557, 7.005, 19.562], [4.494, 8.776, 21.872], [8.304, 9.533, 14.788], [4.723, 5.206, 23.968], [8.602, 8.71, 25.447], [8.566, 10.457, 23.491], [4.035, 6.001, 16.693], [5.843, 3.459, 23.671], [3.353, 1.71, 25.45], [8.571, 6.968, 23.482], [4.426, 5.513, 21.76], [0.598, 6.962, 23.682], [9.267, 6.969, 17.334], [1.996, 0.409, 16.72], [9.829, 5.265, 21.726], [3.354, 8.701, 25.438], [7.312, 6.959, 25.064], [9.955, 10.433, 19.956], [9.978, 5.214, 23.969], [2.034, 0.95, 20.662], [4.091, 4.408, 19.16], [7.307, 3.463, 25.064], [3.319, 6.939, 23.49], [3.222, 7.122, 21.419], [7.361, 10.105, 16.559], [9.979, 8.709, 23.981], [3.313, 10.462, 23.493], [3.314, 3.45, 23.484], [3.352, 5.197, 25.444], [9.979, 1.711, 23.976], [0.912, 1.712, 25.506], [0.909, 5.211, 25.502], [7.31, 10.461, 25.072], [5.949, 2.573, 18.296], [5.825, 6.82, 15.011], [0.591, 3.461, 23.685], [2.063, 10.457, 25.081], [6.163, 8.707, 25.495], [0.592, 10.458, 23.698], [8.055, 3.34, 21.405], [0.467, 8.611, 20.049], [6.158, 5.21, 25.493], [6.751, 7.276, 20.453], [8.599, 5.218, 25.435], [0.268, 1.913, 19.966], [0.37, 5.096, 19.868], [4.377, 7.244, 19.726], [7.61, 3.513, 17.357], [2.062, 6.953, 25.075], [6.247, 5.304, 16.328], [9.33, 3.431, 19.857], [4.722, 1.711, 23.974], [4.019, 1.519, 15.185], [6.16, 1.716, 25.497], [6.428, 3.465, 20.009], [6.91, 9.701, 20.541], [4.73, 8.705, 23.971], [5.728, 5.425, 20.148], [5.838, 10.46, 23.687], [6.914, 0.929, 17.981], [2.063, 3.457, 25.072], [5.844, 6.955, 23.673], [8.677, 8.875, 17.408], [5.653, 8.708, 19.727], [4.232, 10.033, 19.762], [5.018, 3.631, 16.828], [3.228, 4.813, 17.663], [1.442, 3.497, 19.991], [9.392, 3.393, 17.167], [3.403, 0.041, 21.312], [10.271, 1.994, 17.891], [1.827, 5.664, 18.274], [7.633, 2.37, 14.206], [7.272, 1.57, 21.574], [6.354, 5.727, 18.252], [8.142, 1.442, 15.678], [8.113, 6.024, 16.189], [9.828, 1.758, 21.805], [5.032, 8.373, 14.395], [0.966, 8.862, 18.151], [6.114, 8.782, 18.094], [1.437, 6.67, 20.624], [0.447, 9.401, 16.278], [6.418, 1.4, 13.597], [6.361, 8.793, 13.088], [10.013, 4.975, 17.9], [0.202, 7.521, 16.068], [2.036, 8.985, 21.298], [5.616, 9.592, 15.694], [4.453, 1.349, 21.808], [3.177, 1.717, 16.624], [2.06, 2.39, 12.418], [9.772, 3.514, 15.521]]}, "structure_after_r2SCAN": {"cell_angstrom": [10.5, 10.5, 31.0], "elements": "Si Si Si O Si O Si O O O O Si Si Si Si O O Si O Si Si O O Si O Si O O Si O O Si O Si O Si Si O Si Si Si O O O O O O O O Si O O O O Si O O O O O O O O O O O O O O O O O O Hf Hf O O O O O O O O O Hf O O O O O O O O Hf O O O Hf O Hf O O Hf O Hf Hf Hf O O O Hf O O Hf Hf O O Hf O O Hf Hf O O O Hf Hf O O Hf Hf O Hf O O O O Hf Hf O O Hf O O Mo O O Mo O Mo Mo O O Mo O O O O O Te O O O Te O O O O O O O Mo O O", "tags": "101111000111011101011101101001101000010001110000010101001001000001010111211112112111222122212111221211221122222222112222112121111211212112121221111111111111111111111111111111", "positions_angstrom": [[2.759, 6.644, 11.693], [4.583, 10.281, 6.414], [5.575, 6.045, 11.339], [0.535, 10.36, 12.115], [7.986, 9.064, 13.252], [8.262, 3.868, 10.39], [7.96, 3.932, 8.799], [3.571, 0.845, 5.656], [2.392, 4.998, 7.918], [6.911, 3.949, 14.476], [5.81, 6.859, 9.964], [8.435, 6.42, 12.138], [2.43, 1.911, 6.173], [3.12, 1.304, 11.791], [4.463, 3.263, 10.582], [2.931, 0.871, 10.202], [4.439, 0.126, 8.017], [1.79, 3.814, 11.568], [9.932, 1.533, 7.672], [9.314, 3.77, 11.616], [9.756, 10.16, 11.09], [4.317, 6.616, 12.221], [4.771, 2.489, 9.194], [1.726, 9.495, 12.841], [5.398, 4.487, 10.955], [3.667, 1.329, 8.818], [3.018, 6.571, 10.087], [2.744, 3.464, 5.744], [8.448, 7.494, 6.97], [8.8, 7.663, 13.071], [3.066, 10.427, 12.63], [3.612, 7.319, 6.701], [1.987, 5.302, 12.245], [7.721, 10.218, 6.232], [0.664, 5.128, 6.052], [2.115, 6.365, 8.749], [6.062, 6.389, 8.439], [8.928, 2.554, 12.621], [2.249, 4.91, 6.293], [8.604, 1.15, 8.526], [9.87, 1.815, 6.068], [2.923, 3.783, 10.41], [10.296, 8.832, 10.347], [8.773, 6.727, 10.576], [9.361, 3.34, 5.731], [0.924, 1.578, 5.603], [7.606, 2.42, 8.341], [9.434, 7.773, 8.248], [8.337, 8.736, 5.93], [9.928, 7.417, 9.696], [4.711, 6.505, 7.579], [4.512, 2.146, 11.767], [7.852, 10.403, 7.845], [8.455, 9.99, 12.015], [9.651, 4.77, 6.474], [9.295, 4.494, 8.047], [0.653, 6.4, 9.458], [6.132, 10.405, 5.887], [3.072, 6.178, 5.644], [9.258, 5.103, 12.534], [4.128, 8.732, 6.114], [7.008, 7.414, 7.664], [8.808, 6.131, 6.14], [6.715, 4.896, 8.429], [2.352, 7.602, 7.71], [1.547, 9.317, 14.436], [8.712, 0.802, 5.489], [2.035, 8.01, 12.196], [2.51, 1.845, 7.8], [9.243, 0.772, 9.994], [6.86, 6.131, 12.274], [0.295, 3.656, 10.999], [8.629, 1.887, 25.158], [8.54, 6.953, 21.123], [8.549, 0.246, 21.141], [4.262, 1.583, 17.729], [9.572, 8.782, 21.488], [8.599, 3.638, 23.204], [2.355, 3.526, 16.51], [7.286, 5.357, 21.333], [0.944, 8.873, 25.231], [9.626, 7.147, 19.304], [4.546, 8.937, 21.584], [8.3, 9.621, 14.696], [4.753, 5.376, 23.688], [8.632, 8.88, 25.167], [8.596, 10.627, 23.212], [4.062, 6.117, 16.365], [5.873, 3.629, 23.391], [3.383, 1.88, 25.17], [8.602, 7.138, 23.202], [4.461, 5.674, 21.484], [0.629, 7.132, 23.402], [9.244, 7.065, 17.111], [2.02, 0.594, 16.386], [9.876, 5.428, 21.46], [3.384, 8.871, 25.158], [7.343, 7.129, 24.784], [10.005, 10.599, 19.686], [10.009, 5.384, 23.689], [2.068, 1.107, 20.379], [4.185, 4.51, 18.872], [7.337, 3.633, 24.784], [3.35, 7.109, 23.21], [3.264, 7.28, 21.148], [7.383, 10.226, 16.45], [10.009, 8.879, 23.701], [3.343, 10.632, 23.213], [3.344, 3.62, 23.204], [3.382, 5.367, 25.164], [10.009, 1.881, 23.696], [0.942, 1.882, 25.226], [0.939, 5.382, 25.222], [7.34, 10.631, 24.792], [5.982, 2.725, 18.056], [5.985, 7.13, 14.989], [0.621, 3.631, 23.405], [2.094, 10.627, 24.801], [6.193, 8.877, 25.216], [0.622, 10.629, 23.418], [8.108, 3.503, 21.13], [0.517, 8.784, 19.799], [6.188, 5.38, 25.213], [6.799, 7.425, 20.171], [8.629, 5.388, 25.155], [0.315, 2.082, 19.696], [0.449, 5.25, 19.605], [4.416, 7.393, 19.455], [7.652, 3.644, 17.131], [2.092, 7.123, 24.795], [6.311, 5.424, 16.071], [9.387, 3.609, 19.575], [4.752, 1.881, 23.694], [4.015, 1.701, 14.813], [6.19, 1.886, 25.217], [6.482, 3.611, 19.765], [6.926, 9.859, 20.312], [4.76, 8.875, 23.691], [5.773, 5.563, 19.886], [5.868, 10.63, 23.407], [6.99, 1.091, 17.857], [2.093, 3.627, 24.793], [5.875, 7.126, 23.393], [8.656, 8.959, 17.298], [5.669, 8.862, 19.51], [4.247, 10.194, 19.484], [5.056, 3.765, 16.548], [3.299, 4.938, 17.376], [1.506, 3.65, 19.76], [9.435, 3.544, 16.92], [3.435, 0.208, 21.036], [10.327, 2.148, 17.632], [1.925, 5.796, 18.035], [7.692, 2.424, 14.056], [7.323, 1.732, 21.326], [6.432, 5.864, 17.982], [8.185, 1.541, 15.554], [8.204, 6.048, 15.909], [9.87, 1.932, 21.526], [5.05, 8.56, 14.308], [1.117, 9.066, 17.921], [6.104, 8.954, 17.866], [1.484, 6.843, 20.369], [0.489, 9.539, 16.11], [6.501, 1.436, 13.425], [6.362, 8.895, 12.976], [10.104, 5.114, 17.632], [0.2, 7.67, 15.926], [2.08, 9.152, 21.048], [5.611, 9.863, 15.514], [4.477, 1.522, 21.53], [3.238, 1.871, 16.294], [2.054, 2.418, 12.385], [9.798, 3.608, 15.268]]}, "run_times": ["melt and quench of 2 cells with the learned potential PET-MAD, 64 runs (174 atoms): 2,649 to 7,517 s each on 4 vCPUs (AMD EPYC, Intel Xeon).", "r²SCAN relaxation, 128 runs (174 atoms): 119 to 996 s each on 16 vCPUs (AMD EPYC, Intel Xeon).", "HSE06 single point, 4 runs (174 atoms): 611 to 1,104 s each on 16 vCPUs (AMD EPYC, Intel Xeon)."]}